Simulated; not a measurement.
{"formula": "Ca2ThNpAs4", "space_group": "P2/m", "property": "effective masses", "method": {"name": "r²SCAN+rVV10 without spin–orbit coupling or phonons, as the bare bands' conductivity masses, averaged over each edge's carriers at 300 K", "program": "The DFT code and BoltzTraP2 26.3.1", "known_error": "We have no test on magnets or on f bands, whose masses depend strongly on the functional."}, "notes": ["A carrier's mass is the harmonic mean over directions.", "The distance to the next band is the least at one k-point, among the states within 0.1 eV of the edge.", "The moments are held in their order, which a real crystal may have lost at 300 K. Another order, even of nearly the same energy, can halve or double a heavy mass.", "In reality an actinide's 5f bands are much changed by spin–orbit coupling and by correlation, which are left out, so the figures for any edge that is made of them are only a rough guide.", "The remaining notes are on the crystal's structure and ground state.", "A partly filled 5f shell has several states in r²SCAN, and a calculation can end in one that is up to 0.1 eV per atom above the lowest, with another gap and another ranking of the magnetic orders.", "The ground state's moments on neptunium are the spins alone, without the orbital moments that spin–orbit coupling brings. The real moments on neptunium, and their order, may be quite different, or they may vanish.", "With spin–orbit coupling a gap in r²SCAN+rVV10 is usually too narrow, so it needn't be nearer the real one than the gap without.", "r²SCAN+rVV10 can choose the wrong magnetic order, or give one to a crystal that really has none."], "caution": "The crystal's structure or ground state is in some doubt; see the notes after the results.", "values": {"electron_mass_mₑ": 2.7, "electron_masses_by_direction_mₑ": {"at 3° from c": 2.2, "along b": 2.5, "at 3° from the normal to the bc plane": 4.4}, "electron_density_of_states_mass_mₑ": 5.9, "effective_density_of_conduction_states_at_300_K_per_cm3": 3.6e+20, "distance_to_the_next_conduction_band_of_its_spin_eV": 0.0, "hole_mass_mₑ": 0.65, "hole_masses_by_direction_mₑ": {"at 3° from c": 0.38, "along b": 0.62, "at 3° from the normal to the bc plane": 2.4}, "hole_density_of_states_mass_mₑ": 0.71, "effective_density_of_valence_states_at_300_K_per_cm3": 1.5e+19, "distance_to_the_next_valence_band_of_its_spin_eV": 0.02}, "structure": {"cell": {"a": 7.268, "b": 4.236, "c": 7.325, "beta": 109.68}, "sites": [["Ca", "1a", 0, 0, 0], ["Ca", "1f", 0, 0.5, 0.5], ["Th", "1e", 0.5, 0.5, 0], ["Np", "1g", 0.5, 0, 0.5], ["As", "2m", 0.2602, 0, 0.7478], ["As", "2n", 0.2642, 0.5, 0.2605]], "relaxed_in": "r²SCAN+rVV10", "starting_structure": "a calculated one from the Alexandria database"}, "ground_state": {"method": "r²SCAN+rVV10", "program": "dft", "energy_above_hull_meV_per_atom": 11, "magnetic_order": "antiferromagnetic"}, "notes_on_the_results": {"notes": ["The magnetic cell is twice as large as the crystal's primitive cell. That folds the bands, so the next band can be the same one, brought from another wavevector.", "The remaining notes are on the crystal's structure and ground state.", "At its size, the gap in r²SCAN+rVV10 is typically 20 to 40% too narrow, by our tests, and can be under half the real one."]}, "run_times": {"this_property": ["r²SCAN+rVV10 single point with band energies, 7 runs (16 atoms, 105 k-points, spin-polarised): from 2.5 min (bands at 1 k-point) to 4.5 min (bands at 320 k-points) on 16 vCPUs (AMD EPYC), summing to 24 min.", "BoltzTraP2, band interpolation and Boltzmann transport (16 atoms, 22 bands, 809 irreducible k-points): 30 s on 4 vCPUs (AMD EPYC).", "Together these used 6.4 vCPU-hours."]}}